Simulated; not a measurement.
{"formula": "Ti3Ni3Pt2", "space_group": "Pmmm", "property": "orbital make-up of the electronic states", "method": {"name": "r²SCAN, with Löwdin's projections of the states", "program": "our DFT code", "known_error": "In our tests on 61 crystals, our DFT code and VASP agreed within 0.05 eV on a centre and 1 point on a share nine times in ten, but another choice of orbitals often changes a share by 10 to 60% of itself, and typically moves a centre by 0.1 eV, or by 0.3 for an early metal's d and 0.7 for a metal's p."}, "notes": ["Our DFT code projects the states on free atoms' orbitals, made orthogonal by Löwdin's method, and our own script averages over energy, so counts and shares are approximate.", "A shell's centre is the mean energy of the middle 80% of its filled states, over all its element's atoms, and its marks are the means around their 10% and 90% points. Its count includes its share of the bonds, so a formally empty shell has one too.", "Energies are from the Fermi level, and states are counted down to −12 eV, or −17 for Ti 3d. A shell may have gaps between its marks, so its centre is a mean and needn't be a level. Weight in a distant band can pull a mark far out, and the centre too.", "Densities of states are of both spins, and are converged to about 5%, except beside narrow peaks and in dips. Those at the Fermi level are averaged over about 0.1 eV, so beside a steep edge they take in its tail.", "The rest of the states lies in shells that aren't named, such as most elements' outer s, or in no orbital, as between the atoms. Most metals' empty p shells aren't projected on, so their neighbours' counts and shares take in part of that weight.", "These states are calculated without spin–orbit coupling, which would split Pt 5d.", "The remaining notes are on the crystal's structure and ground state.", "r²SCAN can give a metal moments that are too large, or that the real one lacks, and can choose the wrong order."], "caution": "The crystal's structure or ground state is in some doubt; see the notes after the results.", "values": {"filled_shells": {"Ti 3d": {"electrons_per_atom": 2.9, "centre_eV": -2.45, "lower_mark_eV": -5.4, "upper_mark_eV": -0.3}, "Ni 3d": {"electrons_per_atom": 8.8, "centre_eV": -2.2, "lower_mark_eV": -4.0, "upper_mark_eV": -1.1}, "Pt 5d": {"electrons_per_atom": 8.9, "centre_eV": -4.5, "lower_mark_eV": -5.7, "upper_mark_eV": -2.1}}, "states_at_the_fermi_level_per_eV_per_atom": 0.61, "mean_states_per_eV_per_atom_in_ranges_from_the_fermi_level": {"−1.5 to 0 eV": 0.83, "−0.3 to 0 eV": 0.67, "0 to 0.3 eV": 0.64, "0 to 1.5 eV": 1.08}, "shares_at_the_fermi_level_percent": {"Ti 3d": 50, "Ni 3d": 30, "Pt 5d": 8, "the rest": 13}, "states_at_the_fermi_level_per_eV_per_atom_of_its_element": {"Ti 3d": 0.81, "Ni 3d": 0.48, "Pt 5d": 0.2}}, "structure": {"cell": {"a": 3.73, "b": 3.781, "c": 7.681}, "sites": [["Ti", "1a", 0, 0, 0], ["Ti", "2r", 0, 0.5, 0.2671], ["Ni", "1c", 0, 0, 0.5], ["Ni", "1f", 0.5, 0.5, 0], ["Ni", "1h", 0.5, 0.5, 0.5], ["Pt", "2s", 0.5, 0, 0.2583]], "relaxed_in": "r²SCAN", "starting_structure": "a calculated one from the Alexandria database"}, "ground_state": {"method": "r²SCAN", "program": "our DFT code", "energy_above_hull_meV_per_atom": 83, "magnetic_order": "ferromagnetic", "kind_of_order_is_decided_in_this_method": false}, "notes_on_the_results": {"notes": ["Within 1.5 eV of the Fermi level the density of states, per eV and atom and averaged over about 0.1 eV, is highest (1.77) at the lower end of that range. Within 1.5 eV of the Fermi level it is lowest (0.52) at −0.80 eV.", "The remaining notes are on the crystal's structure and ground state.", "The magnetic order is undecided, since the lowest states are too close to rank with confidence."]}, "run_times": {"this_property": ["Our DFT code, r²SCAN single point with density of states (8 atoms, 450 k-points, 2,754-point k-mesh for the density of states, spin-polarised): 42 s on 16 vCPUs (AMD EPYC)."]}}